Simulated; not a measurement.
{"formula": "FeNi2", "space_group": "Cmcm", "property": "optical response and colour of a metal", "method": {"name": "r²SCAN", "program": "dft", "known_error": "In our tests on 21 metals, its reflectance near 633 nm missed the measured one by 4 percentage points in the median, but by 19 to 28 in copper, TiN and AuAl₂, and in an earlier test by 38 in VN."}, "notes": ["The spectrum is that of independent particles, without local fields or spin–orbit coupling. The free electrons' damping isn't calculated, but taken as 0.1 eV. The transitions between bands are smeared by 0.1 eV, and their lifetimes, which would smooth peaks and dips, are left out.", "A reflectance is a flat surface's at normal incidence, and the colour is that of its mirror reflection in daylight. They and ε are means over polarisations. The film is free-standing and has that mean ε, and the sunlight is AM1.5G. The sphere is far smaller than the wavelength, and a value for a range is a mean over photon energy.", "These are the figures of the magnetic order that is given, and can change much with that order. The plasma energy and colour can be far off if the moments are false.", "The lowest plasmon is taken as the first energy at which ε₁ rises through zero with an ε₂ under 2, or under 5 if that zero is sharp. The strongest peak of energy loss can lie far higher. Over 8 eV ε₁ often grazes zero, so the plasmon can be many eV wide, and another zero could have counted. Its energy hasn't been tested against measurement.", "The remaining notes are on the crystal's structure and ground state.", "r²SCAN puts the magnetic metals Cr, Fe and Co too low in energy beside many of their compounds, so one that has been made can seem unstable, most of all where that element is among its competing phases.", "r²SCAN can give a metal moments that are too large, or that the real one lacks, and can choose the wrong order."], "structure": {"cell": {"a": 2.469, "b": 13.217, "c": 4.047}, "sites": [["Fe", "4c", 0, 0.2142, 0.25], ["Ni", "4c", 0, 0.5519, 0.25], ["Ni", "4c", 0, 0.8879, 0.25]], "relaxed_in": "r²SCAN", "starting_structure": "a calculated one from the Alexandria database"}, "values": {"unscreened_plasma_energy_of_free_electrons_eV": 6.5, "least_unscreened_plasma_energy_over_polarisations_eV": 5.82, "polarisation_of_plasmon_and_onset": "along a", "lowest_plasmon_eV": 9.93, "interband_onset_eV": null, "reflectance_percent": {"450 nm": 62, "550 nm": 65, "633 nm": 66, "650 nm": 65}, "permittivity_at_633_nm": {"ε1": -9.0, "ε2": 26}, "interband_ε2": {"0.5 eV": 60, "0.75 eV": 39, "1 eV": 26, "1.25 eV": 26, "1.5 eV": 28, "2 eV": 25, "3 eV": 14, "5 eV": 6.1}, "plasmonic_quality_−ε1/ε2_at_633_nm": 0.34, "colour_CIELAB": {"L*": 85, "a*": 0, "b*": 3, "C*": 3}, "sunlight_absorbed_by_an_opaque_piece_percent": 31, "daylight_through_a_10_nm_film_percent": 18, "width_of_hyperbolic_range_eV": 0.0, "absorption_of_a_small_sphere_in_water_um2_per_um3": {"400 to 700 nm": 14, "700 to 1350 nm": 4.1}, "mean_interband_ε2_from_800_to_2500_nm": 33}, "ground_state": {"method": "r²SCAN", "program": "dft", "energy_above_hull_meV_per_atom": 137, "magnetic_order": "ferromagnetic"}, "notes_on_the_results": {"notes": ["The free electrons' plasma energy is 6.50 eV (7.2 along a, 5.8 along b and 6.4 along c). The plasmon is given for light polarised along a, where the crystal conducts best. With the transitions between bands, the lowest plasmon lies at 9.93 eV, where that polarisation's ε₁ rises through zero and ε₂, with the free electrons' part, is 1.9.", "Up to 8 eV, the mean ε₂ of the transitions between bands has a local peak of 4.4 at 7.2 eV. For light polarised along a, the ε₂ of the transitions between bands is already over 1 at 0.3 eV, the lowest energy that is looked at, so no onset is given. A clear window, in which it stays under 1 just above the plasmon, is looked for only where the plasmon lies under 5 eV.", "At 633 nm, depending on the polarisation, it reflects 67% along a, 64% along b and 66% along c, a contrast of 3 points.", "The absorption of a small sphere of it in water has no strong, clear peak between 0.5 and 5 eV, but rises to 87 μm² per μm³ by 5 eV. The sphere's plasmon needs ε₁ near −3.5 and a small ε₂.", "From 1.22 eV to 1.85 eV, ε₁ is negative for one polarisation and positive for another. But to count as hyperbolic it has to be larger in size than ε₂ in both, and no such range is 0.05 eV wide. Within that stretch it comes nearest at 1.40 eV, where ε is −19 + 30i along a, 5.1 + 31i along b and −15 + 27i along c.", "The remaining notes are on the crystal's structure and ground state.", "Another structure of this formula, one from Alexandria in space group I4_1/amd, lies 122 meV per atom below the crystal."]}, "run_times": {"this_property": ["r²SCAN single point with independent-particle optics (6 atoms, 1,280 k-points, 640-point k-mesh for the optics, 113 bands, k·p interpolation between the k-points, spin-polarised): 5.4 min on 4 vCPUs (Intel Xeon)."]}}